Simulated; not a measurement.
{"material": "amorphous SiO₂/largely crystalline HfO₂ with an oxide layer of 75% Ac and 25% Ga", "family": "dipole layers between amorphous silica and largely crystalline hafnia", "design": {"dopant": "Ac", "codopant": "Ga", "share": 25}, "added_cations_1e14_per_cm2": {"Ac": 5.44, "Ga": 1.81}, "method": "Learned potentials made this structure. NEP89 quenched the two films, and PET-MAD relaxed them, and then, with every mass set to 25 u, melted the middle of the stack at 5000 K, held it at 3200 K for 4.5 ps, cooled it to 1400 K in 9 ps and then to 100 K, and relaxed it. r²SCAN at 500 eV (PAW, Γ point, dipole correction) then relaxed it for up to 12 steps, towards 0.12 eV/Å. Atoms tagged 0 stayed where the potentials put them, and those tagged 2 moved as one body. The undoped stacks' and crystalline oxides' values were calculated beforehand in the DFT code, with the same PAW files. A threshold shift is the vacuum step of a blank, which is the same stack with a layer of HfO₂, less this stack's.", "check_against_measurements": "This method missed its check: for six elements, differences between mean shifts were 0.32 V off, where 0.25 was allowed and predicting no change gives 0.44. That supports a large change's direction, and not its size. The other quantities are unchecked. No measured shift was compared for Ac. No measured shift was compared for Ga.", "limits": "There is no silicon channel, gate metal or fixed charge, and the layer was put at the interface by hand. The potentials have no explicit long-range electrostatics. PET-MAD's energies favour large dipoles more than r²SCAN's do, so it probably exaggerates differences between layers. The slab's free faces can set its gap. The melt's height is fixed by an assumed volume for each oxide, which the added thickness mostly repeats.", "note": "This is one small glass. Its step scatters from glass to glass by 0.6 to 1.2 V, depending on the layer, so only the mean of many is a prediction. A state's shares are as the DFT code divides it among the atoms, and another division would give other shares.", "zero_of_the_shifts": "The blank only adds HfO₂ to HfO₂, which should shift nothing, yet its vacuum step lies 0.26 ± 0.05 V from that of the stack with no layer, for an unknown cause. So the zero of these shifts is unsure by about that much, and those from the blank were mostly more negative than the measured ones.", "threshold_shift_of_all_cells_V": {"mean": -0.491, "standard_error": 0.072, "cells": 126, "mean_from_the_stack_with_no_layer": -0.238}, "left_out_of_the_mean_because": "the gap was under 0.2 eV", "r2SCAN": {"vacuum_step_hafnia_less_silica_eV": -1.078, "slab_gap_eV": 0.03, "highest_filled_state_shares": {"Si": 0.01, "O": 0.94, "Hf": 0.01, "Ga": 0.01, "Ac": 0.03}, "lowest_empty_state_shares": {"Si": 0.17, "O": 0.79, "Hf": 0.0, "Ga": 0.0, "Ac": 0.03}, "threshold_shift_V": -0.548, "largest_force_left_eV_per_angstrom": 0.098, "dopants": {"Ac": {"effective_coordination_number": 6.6, "oxygen_bond_angstrom": 2.579, "share_of_its_oxygens_on_Si": 0.5, "share_of_its_oxygens_on_Hf": 0.39}, "Ga": {"effective_coordination_number": 3.86, "oxygen_bond_angstrom": 1.845, "share_of_its_oxygens_on_Si": 0.0, "share_of_its_oxygens_on_Hf": 0.33}}, "Si_O_Si_bridges": 41, "oxygens_on_one_Si": 12, "O_O_bonds": 0}, "structure_from_the_learned_potentials": {"cell_angstrom": [10.5, 10.5, 30.0], "elements": "Si Si O O Si O O Si O Si Si Si O O O O Si Si O O O O Si O O O O O Si O Si O O O O O Si O Si O Si O O O O O O O O O Si O Si Si Si Si O Si O O O O O Si Si O O O O O O Si O O O O O O Hf O O O O O Hf O O Hf O Hf O O Hf O O O Hf Hf O Hf Hf O O Hf O O O O Hf Hf O Hf Hf Hf O O O O Hf O O O O O O O Hf O Hf Hf O O Hf O O O O Hf Hf Hf O Hf O O Ga O O Ac O Ac O Ac O O Ac O O O O Ac Ga O O Ac", "tags": "10011110111001011101001010100101101010011100011111101000111000010011101011221221211222222111112112122221121222212121111222111111212221212121112211111111111111111111", "positions_angstrom": [[8.132, 2.275, 11.59], [10.06, 7.42, 6.494], [2.42, 7.739, 7.632], [6.398, 4.598, 10.791], [8.988, 2.474, 17.489], [0.944, 3.409, 9.81], [3.598, 4.165, 10.316], [6.4, 3.985, 7.04], [5.851, 9.576, 10.464], [3.364, 2.224, 13.151], [9.069, 10.37, 12.738], [7.18, 6.887, 6.188], [9.618, 8.591, 7.546], [4.947, 8.323, 12.336], [2.889, 2.609, 8.556], [2.122, 8.296, 12.176], [2.136, 3.591, 10.916], [7.689, 4.495, 9.859], [6.654, 5.325, 6.098], [2.533, 2.237, 11.724], [2.307, 5.9, 5.837], [6.117, 7.909, 5.457], [2.628, 5.193, 13.127], [0.992, 3.598, 7.031], [1.563, 4.662, 12.022], [8.722, 7.001, 5.628], [10.206, 7.149, 11.629], [6.251, 1.048, 8.604], [8.091, 9.01, 7.911], [3.62, 3.924, 13.442], [3.432, 8.661, 8.483], [0.31, 7.845, 14.162], [8.728, 3.834, 16.685], [0.709, 1.144, 8.478], [8.617, 3.27, 10.425], [4.889, 4.062, 7.61], [8.715, 6.503, 11.559], [2.571, 5.163, 8.311], [4.986, 8.916, 6.082], [3.579, 7.988, 10.009], [1.246, 10.26, 9.163], [5.032, 0.974, 20.844], [0.806, 8.001, 5.59], [0.138, 6.085, 7.255], [6.625, 2.439, 6.459], [10.351, 9.562, 12.244], [6.966, 1.356, 10.941], [8.528, 5.634, 12.911], [4.864, 1.696, 13.155], [8.644, 5.8, 10.094], [3.557, 7.755, 11.649], [2.778, 10.134, 8.475], [0.543, 8.156, 12.608], [1.266, 2.675, 8.365], [3.678, 4.028, 8.677], [6.469, 0.862, 6.98], [3.622, 6.245, 12.341], [6.421, 8.76, 11.758], [9.037, 0.095, 14.311], [7.447, 4.266, 8.24], [7.717, 10.283, 6.923], [4.834, 8.659, 7.688], [3.55, 8.438, 5.396], [6.809, 0.212, 9.853], [1.484, 5.181, 7.085], [7.299, 7.582, 7.673], [5.08, 2.321, 18.674], [8.053, 9.734, 9.363], [9.311, 1.226, 11.896], [5.354, 0.035, 6.055], [7.347, 7.461, 11.533], [2.321, 7.546, 6.018], [3.34, 7.941, 16.116], [7.834, 2.475, 18.768], [3.593, 4.386, 24.553], [6.039, 7.88, 24.601], [7.719, 0.972, 20.926], [6.358, 6.128, 22.789], [7.475, 0.88, 23.069], [7.614, 2.831, 13.009], [3.638, 6.125, 22.593], [7.757, 9.727, 18.986], [2.457, 7.919, 20.949], [8.892, 9.628, 22.592], [7.476, 4.379, 23.075], [8.846, 7.88, 24.55], [3.592, 0.881, 24.544], [2.227, 7.877, 23.071], [6.034, 0.875, 24.594], [1.246, 4.294, 18.929], [2.511, 9.606, 18.979], [2.46, 1.711, 14.356], [9.142, 9.644, 20.423], [10.474, 9.666, 18.824], [8.84, 0.882, 24.545], [5.242, 9.765, 19.01], [1.251, 8.001, 19.109], [10.14, 6.128, 24.178], [7.782, 4.307, 21.001], [2.227, 4.379, 23.075], [4.892, 9.626, 24.172], [6.357, 2.63, 22.787], [1.112, 9.628, 22.791], [2.486, 6.208, 16.45], [1.046, 4.719, 17.041], [6.038, 4.375, 24.604], [2.331, 6.129, 18.966], [8.886, 2.633, 22.593], [4.889, 6.126, 24.18], [2.224, 0.88, 23.073], [3.637, 2.636, 22.594], [8.744, 6.082, 20.472], [7.478, 7.878, 23.074], [3.922, 2.711, 20.39], [1.108, 6.127, 22.784], [10.304, 2.559, 18.561], [3.895, 4.92, 16.892], [10.139, 7.645, 20.287], [9.034, 2.684, 20.46], [8.844, 4.386, 24.55], [3.64, 9.626, 22.588], [1.107, 2.628, 22.783], [2.507, 0.852, 20.858], [7.704, 7.95, 20.96], [2.406, 4.338, 20.931], [2.426, 2.648, 18.942], [1.238, 0.818, 19.081], [5.789, 3.033, 15.653], [10.139, 9.627, 24.18], [3.69, 6.043, 20.523], [0.789, 7.876, 24.6], [0.783, 0.88, 24.602], [4.889, 2.628, 24.18], [4.812, 0.319, 16.383], [0.787, 4.376, 24.601], [4.864, 4.523, 20.117], [3.596, 7.879, 24.543], [3.839, 9.66, 20.485], [10.138, 2.629, 24.178], [6.52, 8.078, 19.123], [4.935, 7.638, 20.301], [6.359, 0.911, 19.327], [6.363, 9.627, 22.781], [8.886, 6.13, 22.592], [7.035, 7.59, 15.713], [1.457, 0.806, 17.12], [0.908, 7.464, 17.242], [3.391, 2.228, 16.443], [5.899, 7.737, 17.26], [10.384, 9.662, 16.059], [7.502, 9.768, 12.498], [6.632, 0.998, 14.732], [6.132, 8.958, 14.938], [8.795, 7.747, 16.104], [9.633, 5.738, 15.154], [10.134, 4.59, 20.093], [8.786, 1.096, 16.741], [6.932, 5.803, 15.271], [10.216, 0.96, 20.586], [6.116, 4.63, 13.169], [4.756, 9.02, 16.228], [1.969, 5.658, 14.516], [7.567, 6.303, 18.904], [6.228, 4.525, 17.389]]}, "structure_after_r2SCAN": {"cell_angstrom": [10.5, 10.5, 30.0], "elements": "Si Si O O Si O O Si O Si Si Si O O O O Si Si O O O O Si O O O O O Si O Si O O O O O Si O Si O Si O O O O O O O O O Si O Si Si Si Si O Si O O O O O Si Si O O O O O O Si O O O O O O Hf O O O O O Hf O O Hf O Hf O O Hf O O O Hf Hf O Hf Hf O O Hf O O O O Hf Hf O Hf Hf Hf O O O O Hf O O O O O O O Hf O Hf Hf O O Hf O O O O Hf Hf Hf O Hf O O Ga O O Ac O Ac O Ac O O Ac O O O O Ac Ga O O Ac", "tags": "10011110111001011101001010100101101010011100011111101000111000010011101011221221211222222111112112122221121222212121111222111111212221212121112211111111111111111111", "positions_angstrom": [[8.138, 2.328, 11.529], [10.06, 7.42, 6.494], [2.42, 7.739, 7.632], [6.41, 4.69, 10.738], [8.922, 2.682, 17.373], [0.925, 3.408, 9.793], [3.593, 4.172, 10.304], [6.4, 3.985, 7.04], [5.869, 9.581, 10.441], [3.387, 2.226, 13.048], [9.12, 10.436, 12.6], [7.18, 6.887, 6.188], [9.618, 8.591, 7.546], [4.998, 8.315, 12.308], [2.889, 2.609, 8.556], [2.179, 8.323, 12.132], [2.125, 3.612, 10.881], [7.71, 4.558, 9.827], [6.654, 5.325, 6.098], [2.523, 2.231, 11.652], [2.307, 5.9, 5.837], [6.117, 7.909, 5.457], [2.657, 5.208, 13.071], [0.992, 3.598, 7.031], [1.569, 4.681, 11.988], [8.722, 7.001, 5.628], [10.241, 7.236, 11.542], [6.251, 1.048, 8.604], [8.091, 9.01, 7.911], [3.606, 3.905, 13.401], [3.432, 8.661, 8.483], [0.342, 7.944, 14.078], [8.648, 4.054, 16.595], [0.709, 1.144, 8.478], [8.622, 3.324, 10.374], [4.889, 4.062, 7.61], [8.77, 6.53, 11.505], [2.571, 5.163, 8.311], [4.986, 8.916, 6.082], [3.598, 7.999, 9.989], [1.286, 10.312, 9.168], [4.917, 1.242, 20.704], [0.806, 8.001, 5.59], [0.138, 6.085, 7.255], [6.625, 2.439, 6.459], [10.455, 9.657, 12.154], [6.96, 1.395, 10.916], [8.618, 5.643, 12.839], [4.874, 1.656, 13.046], [8.687, 5.852, 10.029], [3.61, 7.758, 11.625], [2.778, 10.134, 8.475], [0.593, 8.214, 12.526], [1.266, 2.675, 8.365], [3.678, 4.028, 8.677], [6.469, 0.862, 6.98], [3.665, 6.236, 12.277], [6.47, 8.765, 11.722], [9.085, 0.231, 14.16], [7.447, 4.266, 8.24], [7.717, 10.283, 6.923], [4.834, 8.659, 7.688], [3.55, 8.438, 5.396], [6.827, 0.229, 9.852], [1.484, 5.181, 7.085], [7.299, 7.582, 7.673], [4.996, 2.605, 18.538], [8.08, 9.753, 9.358], [9.344, 1.273, 11.731], [5.354, 0.035, 6.055], [7.377, 7.452, 11.521], [2.321, 7.546, 6.018], [3.328, 8.159, 15.928], [7.75, 2.681, 18.615], [3.479, 4.661, 24.417], [5.925, 8.155, 24.465], [7.601, 1.255, 20.792], [6.244, 6.403, 22.653], [7.361, 1.155, 22.932], [7.623, 2.879, 12.945], [3.524, 6.4, 22.456], [7.661, 9.997, 18.859], [2.344, 8.172, 20.812], [8.778, 9.903, 22.456], [7.362, 4.654, 22.939], [8.732, 8.155, 24.413], [3.478, 1.156, 24.408], [2.113, 8.152, 22.934], [5.92, 1.151, 24.458], [1.162, 4.556, 18.806], [2.431, 9.856, 18.852], [2.527, 1.625, 14.249], [9.047, 9.906, 20.279], [10.405, 9.924, 18.699], [8.726, 1.157, 24.409], [5.151, 10.006, 18.912], [1.168, 8.26, 18.993], [10.026, 6.403, 24.042], [7.687, 4.568, 20.857], [2.113, 4.654, 22.939], [4.778, 9.901, 24.036], [6.243, 2.905, 22.65], [0.998, 9.904, 22.654], [2.466, 6.438, 16.338], [0.966, 5.002, 16.918], [5.924, 4.65, 24.468], [2.28, 6.383, 18.807], [8.772, 2.908, 22.456], [4.775, 6.402, 24.044], [2.11, 1.155, 22.937], [3.523, 2.911, 22.458], [8.662, 6.347, 20.349], [7.364, 8.153, 22.938], [3.825, 2.984, 20.262], [0.994, 6.402, 22.647], [10.228, 2.803, 18.435], [3.86, 5.122, 16.76], [10.04, 7.906, 20.144], [8.921, 2.945, 20.336], [8.73, 4.661, 24.414], [3.526, 9.901, 22.452], [0.993, 2.904, 22.647], [2.397, 1.124, 20.728], [7.604, 8.223, 20.826], [2.298, 4.614, 20.789], [2.348, 2.921, 18.809], [1.15, 1.083, 18.979], [5.771, 3.235, 15.484], [10.025, 9.902, 24.043], [3.594, 6.309, 20.399], [0.675, 8.151, 24.464], [0.669, 1.155, 24.466], [4.775, 2.904, 24.043], [4.915, 0.528, 16.344], [0.673, 4.651, 24.464], [4.773, 4.794, 20.007], [3.482, 8.154, 24.407], [3.738, 9.914, 20.36], [10.024, 2.904, 24.041], [6.433, 8.343, 19.026], [4.831, 7.895, 20.18], [6.245, 1.16, 19.196], [6.249, 9.902, 22.645], [8.772, 6.405, 22.456], [7.04, 7.819, 15.661], [1.44, 1.086, 17.025], [0.916, 7.733, 17.096], [3.398, 2.47, 16.357], [5.841, 7.972, 17.148], [10.5, 9.873, 15.91], [7.59, 9.779, 12.393], [6.755, 1.151, 14.693], [6.103, 9.128, 14.787], [8.781, 8.07, 16.036], [9.626, 5.938, 15.146], [10.031, 4.861, 19.928], [8.766, 1.322, 16.58], [6.969, 6.037, 15.23], [10.106, 1.226, 20.462], [6.174, 4.798, 13.153], [4.74, 9.238, 16.106], [2.021, 5.767, 14.43], [7.482, 6.57, 18.785], [6.217, 4.79, 17.387]]}, "run_times": ["melt and quench of 2 cells with the learned potential PET-MAD, 64 runs (164 atoms): 3,773 to 7,438 s each on 4 vCPUs (AMD EPYC).", "r²SCAN relaxation, 128 runs (164 atoms): 340 to 8,489 s each on 16 vCPUs (AMD EPYC, Intel Xeon).", "HSE06 single point, 4 runs (164 atoms): 819 to 1,460 s each on 16 vCPUs (AMD EPYC)."]}